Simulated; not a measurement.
{"property": "core-level binding energies and their shifts (XPS)", "surface": "bare NiAl(110)", "species": "CO2 (carbon dioxide), after a reaction on the surface. It is split into O (bonded to the surface's Al and Ni) and CO (bonded to the surface's Ni). Within the adsorbate 1 C–O bond opened.", "structure_from": "r²SCAN+rVV10 in our DFT code relaxed it, after a search with a learned potential. That search was for the whole adsorbate and met this product on the way, so other products may lie lower, and the barrier to it wasn't calculated. In that functional it lies at -1.54 eV from the clean slab and the free adsorbate.", "series": ["Core levels of the products of the adsorption of oxidants on bare NiAl(110), changing the oxidant", "Core levels of the products of the adsorption of CO2 on bare silicides and aluminides, changing the compound"], "slab": "The slab was cut from the bulk crystal, with 4 atomic layers. The lowest 2 are held at the bulk's places. Here its cell has 32 Ni, 32 Al, 2 O and C in all, on 0.92 nm², which makes 1.08 of the added species per nm².", "definition": "A binding energy is the energy that takes one electron out of that atom's core shell, with the other electrons relaxed and the nuclei held, as in the main line of an X-ray photoelectron spectrum (XPS). It counts from the Fermi level. For a shift from a gas, the clean face's work function is added. A shift is this line less the other, so that a positive one is a higher binding energy. Its initial-state part is the change in the depth of the shell's Kohn–Sham level without a hole, and its final-state part is the rest, which is negative where the hole is better screened. Satellites, multiplets and vibrations are left out.", "method": "Plane-wave PAW DFT in VASP 6.6.1, in r²SCAN, RPBE and PBEsol, all on that one structure, with a cutoff of 450 eV, real-space projectors, Gaussian smearing of 0.15 eV, a Γ-centred 3×3 mesh, and the Coulomb kernel cut off across the vacuum. The PAW files are Ni, Al_GW, O and C. Each energy is the difference of two self-consistent total energies, with and without the hole (ΔSCF). The hole is spherical and has no spin, and the rest of the core is frozen. The runs have no spin. The electron goes to the Fermi level. Our own classical correction, for a charge and its mirror image with the calculated dipole, takes out the repulsion of the hole's periodic images. Charges are Bader's, from critic2, and count the hole's own. They're only a rough guide to a shift, since a hole makes its atom's basin swell, and the border between two atoms of one element moves easily. So a species' gain of Bader electrons overstates what the hole draws from the slab, most of all where its atom is bonded to the surface. A bond here is a distance within about 0.4 Å of the sum of two covalent radii.", "scale": "The calculation gives only differences, so each functional is made to match one measured line of each element, which no shift depends on: O 1s at 539.9 eV in H2O gas (as given by Ozaki et al., 2016); C 1s at 290.84 eV in CH4 gas (as given by Wang and Chong, 2025); Ni 2p3/2 at 852.8 eV from the Fermi level in NiAl (as given by Hsu et al., 1988); Al 2p3/2 at 72.7 eV from the Fermi level in aluminium (as given by Preobrajenski et al., 2021).", "known_errors": "Our lab check was on faces of metals, clean and with atoms or small molecules. r²SCAN missed 19 measured shifts of the substrate's own top atoms by 0.07 eV on average, or 20% of their mean size (RPBE by 0.06 eV and PBEsol by 0.06 eV), and by 0.1 at most, and had the right sign in 15 of the 15 of 0.2 eV or more. It missed 34 binding energies by 0.20 eV on average, or 0.05% (RPBE by 0.26 eV and PBEsol by 0.27 eV), and by 0.7 at most. In a change of those from one species or surface to another it missed by 0.29 eV, or 23% of the changes' mean size. That met our own marks. It had no case like this one, with such a species on this sort of substrate, so these values' errors may be larger. The scale of Al is set in a metallic crystal, and carries over to other materials less well. On such scales r²SCAN's binding energies of gases were off from measurements by -0.1 to +0.1 eV for Sn, -1.2 to -0.3 eV for Ti, -1.1 to -0.3 eV for Cr, +0.3 to +0.4 eV for Fe and +0.2 to +0.9 eV for Co (at most 0.3%), and no other element was tested. A distance between such a line and another element's has that error too, and shifts between like compounds should be surer. On the molecules by which we chose the PAW files, r²SCAN's shifts differed on average from those of all-electron PySCF, whose whole core relaxes, by 0.03 eV for O (2%; 8 molecules; 0.05 eV in the final-state part alone), 0.05 eV for C (1%; 10 molecules; 0.03 eV in the final-state part alone), 0.08 eV for Ni (8%; 3 molecules; 0.23 eV in the final-state part alone) and 0.15 eV for Al (6%; 6 molecules; 0.09 eV in the final-state part alone). In tests on Al, Cu or Ru, a line moved by 0.02 eV on average and 0.07 at most with the holes twice as far apart, at the same coverage (6 holes, in PBEsol); by 0.01 eV on average and 0.02 at most with a finer k-mesh (6 holes, in PBEsol); by 0.04 eV on average and 0.14 at most with a cutoff of 600 eV and exact projectors (6 holes, in r²SCAN). At the top of a tall species the holes' distance moved one by 0.11 eV. No thicker slab of a metal was tested. No shift of a surface species from a free molecule was checked against measurements, and such a one also has the error of the face's vacuum level. The lines are for this coverage, and include the field of the species in the other cells. In three PBEsol tests outside metals, a quarter of the coverage moved a line by 0.14 to 0.37 eV, or 14 to 27% of the species' change to the vacuum level. A line also depends on its structure: bonds 0.02 Å shorter moved one molecule's Hf 4f by 0.22 eV.", "substrate": {"about": "Its own lines are of a hole in a supercell of 128 atoms of the bulk crystal, at the slab's calculated lattice. The scales' crystals have lattices of their own, so even a pure metal's line can differ a little from the one that sets its scale.", "binding_energy_eV": {"Ni 2p3/2": {"r²SCAN": 852.87, "RPBE": 852.87, "PBEsol": 852.87}, "Al 2p3/2": {"r²SCAN": 72.42, "RPBE": 72.48, "PBEsol": 72.46}}, "clean_face's_work_function_eV": {"r²SCAN": 4.83, "RPBE": 4.62, "PBEsol": 4.81}, "work_function_with_the_species_in_r²SCAN_eV": 4.98}, "lines": [{"line": "O 1s", "atom": "O1", "which_is": "O, bonded to 2 Al and Ni of the surface", "atoms_like_it_with_itself": 1, "bond_lengths_ang": {"surface Al": [1.8, 1.8], "surface Ni": [1.96]}, "height_over_the_clean_face's_outermost_heavy_atom_ang": 1.0, "binding_energy_eV": {"r²SCAN": 529.75, "RPBE": 529.78, "PBEsol": 529.96}, "shifts": [{"from": "free CO2's O bonded to C", "eV": {"r²SCAN": -6.87, "RPBE": -6.86, "PBEsol": -6.65}, "initial-state_part_in_r²SCAN_eV": -1.95, "final-state_part_in_r²SCAN_eV": -4.92}], "in_r²SCAN": {"bader_charge_without_and_with_the_hole_e": [-1.51, -0.95], "species'_gain_of_bader_electrons_with_the_hole": 0.48, "correction_for_the_hole's_images_already_included_eV": 0.0}}, {"line": "C 1s", "atom": "C2", "which_is": "C in CO, bonded to O, and to Ni of the surface", "atoms_like_it_with_itself": 1, "bond_lengths_ang": {"O": [1.15], "surface Ni": [1.76]}, "height_over_the_clean_face's_outermost_heavy_atom_ang": 1.7, "binding_energy_eV": {"r²SCAN": 286.17, "RPBE": 286.0, "PBEsol": 286.21}, "shifts": [{"from": "free CO2's C bonded to 2 O", "eV": {"r²SCAN": -6.63, "RPBE": -6.55, "PBEsol": -6.35}, "initial-state_part_in_r²SCAN_eV": -1.32, "final-state_part_in_r²SCAN_eV": -5.31}], "in_r²SCAN": {"bader_charge_without_and_with_the_hole_e": [0.91, 0.2], "species'_gain_of_bader_electrons_with_the_hole": 1.1, "correction_for_the_hole's_images_already_included_eV": 0.0}}, {"line": "O 1s", "atom": "O3", "which_is": "O in CO, bonded to C", "atoms_like_it_with_itself": 1, "bond_lengths_ang": {"C": [1.15]}, "height_over_the_clean_face's_outermost_heavy_atom_ang": 2.9, "binding_energy_eV": {"r²SCAN": 532.45, "RPBE": 532.39, "PBEsol": 532.48}, "shifts": [{"from": "free CO2's O bonded to C", "eV": {"r²SCAN": -4.17, "RPBE": -4.25, "PBEsol": -4.13}, "initial-state_part_in_r²SCAN_eV": 0.22, "final-state_part_in_r²SCAN_eV": -4.39}], "in_r²SCAN": {"bader_charge_without_and_with_the_hole_e": [-1.14, -0.72], "species'_gain_of_bader_electrons_with_the_hole": 0.96, "correction_for_the_hole's_images_already_included_eV": -0.02}}, {"line": "Ni 2p3/2", "atom": "Ni4", "which_is": "surface Ni bonded to 6 Al and 4 Ni, and to C of the species", "atoms_like_it_with_itself": 1, "bond_lengths_ang": {"Al": [2.41, 2.41, 2.5, 2.5, 2.64, 2.65], "Ni": [2.73, 2.88, 2.89, 3.04], "species C": [1.76]}, "height_over_the_clean_face's_outermost_heavy_atom_ang": 0.0, "binding_energy_eV": {"r²SCAN": 853.71, "RPBE": 853.66, "PBEsol": 853.64}, "shifts": [{"from": "the substrate's own line", "eV": {"r²SCAN": 0.84, "RPBE": 0.79, "PBEsol": 0.77}, "initial-state_part_in_r²SCAN_eV": 0.83, "final-state_part_in_r²SCAN_eV": 0.01}], "in_r²SCAN": {"bader_charge_without_and_with_the_hole_e": [-1.23, -0.6], "correction_for_the_hole's_images_already_included_eV": 0.0}}, {"line": "Al 2p3/2", "atom": "Al5", "which_is": "surface Al bonded to 6 Ni and 4 Al, and to O of the species", "atoms_like_it_with_itself": 2, "bond_lengths_ang": {"Ni": [2.48, 2.49, 2.55, 2.6, 2.61, 2.64], "Al": [2.84, 2.86, 2.94, 2.96], "species O": [1.8]}, "height_over_the_clean_face's_outermost_heavy_atom_ang": 0.1, "binding_energy_eV": {"r²SCAN": 72.84, "RPBE": 72.87, "PBEsol": 72.85}, "shifts": [{"from": "the substrate's own line", "eV": {"r²SCAN": 0.41, "RPBE": 0.39, "PBEsol": 0.4}, "initial-state_part_in_r²SCAN_eV": 0.45, "final-state_part_in_r²SCAN_eV": -0.04}], "in_r²SCAN": {"bader_charge_without_and_with_the_hole_e": [1.82, 0.66], "correction_for_the_hole's_images_already_included_eV": 0.0}}, {"line": "Ni 2p3/2", "atom": "Ni6", "which_is": "surface Ni bonded to 6 Al and 4 Ni, and to O of the species", "atoms_like_it_with_itself": 1, "bond_lengths_ang": {"Al": [2.4, 2.4, 2.42, 2.42, 2.6, 2.6], "Ni": [2.67, 2.87, 2.89, 2.93], "species O": [1.96]}, "height_over_the_clean_face's_outermost_heavy_atom_ang": -0.2, "binding_energy_eV": {"r²SCAN": 852.49, "RPBE": 852.48, "PBEsol": 852.48}, "shifts": [{"from": "the substrate's own line", "eV": {"r²SCAN": -0.38, "RPBE": -0.39, "PBEsol": -0.39}, "initial-state_part_in_r²SCAN_eV": -0.08, "final-state_part_in_r²SCAN_eV": -0.3}], "in_r²SCAN": {"bader_charge_without_and_with_the_hole_e": [-1.14, -0.5], "correction_for_the_hole's_images_already_included_eV": 0.0}}], "agreement_of_the_functionals": {"shifts_whose_sign_they_agree_on": 6, "shifts_whose_sign_they_disagree_on": 0, "their_mean_span": "0.12 eV, or 4% of the shifts' mean size"}, "clean_face's_top_atoms'_binding_energies_in_r²SCAN_eV": ["Al bonded to 6 Ni and 4 Al, 0.0 Å deep: 72.25", "Ni bonded to 6 Al and 4 Ni, 0.2 Å deep: 852.50", "Al bonded to 8 Ni and 6 Al, 2.1 Å deep: 72.27", "Ni bonded to 8 Al and 6 Ni, 2.1 Å deep: 852.83"], "structure": {"about": "In Å, with z along the outward normal. The atoms with lines are numbered, and the rest of the species and the slab's nearest atoms follow.", "cell_ang": [[11.43, 0.0, 0.0], [-5.715, 8.082, 0.0], [0.0, 0.0, 20.0]], "atoms": ["O1 0.00 0.00 0.00", "C2 -0.02 -2.81 0.74", "O3 -0.02 -2.83 1.89", "Ni4 0.00 -2.80 -1.01", "Al5 -1.43 -0.57 -0.93", "Ni6 0.00 1.58 -1.15", "Al 1.43 -0.57 -0.93", "Al -1.42 1.45 -3.09", "Al 1.42 1.45 -3.09", "Al -1.49 -4.69 -1.02", "Al 1.50 -4.68 -1.02", "Al -1.45 3.51 -0.98", "Al 1.45 3.51 -0.99", "Ni -2.87 -2.58 -1.19", "Ni -2.87 1.44 -1.22", "Al 1.41 -2.59 -3.07", "Al -1.41 -2.59 -3.06", "Ni -2.82 -0.57 -3.07", "Ni 0.00 -0.59 -3.11", "Ni 0.00 3.46 -3.06", "Ni 0.01 -4.61 -3.06", "Al -4.27 -0.56 -0.95", "Ni 2.87 -2.57 -1.19", "Ni 2.88 1.44 -1.22"]}, "run_times": ["the ground state of a slab in VASP, in PBEsol and then RPBE and then r²SCAN (67 atoms): 682 s on 16 vCPUs (AMD EPYC).", "a core hole of a slab in VASP, in PBEsol and then RPBE and then r²SCAN, 6 runs (67 atoms): 706 to 1,194 s each on 16 vCPUs (AMD EPYC, Intel Xeon)."]}